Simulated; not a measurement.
{"formula": "SnVSe4", "space_group": "C2/m", "property": "plasma frequency and Fermi velocity", "method": {"name": "r²SCAN+rVV10", "program": "The DFT code and BoltzTraP2 26.3.1", "known_error": "In our tests on 28 metals, its plasma frequencies missed the measured ones by 13% in the median and were mostly too high, most of all in the magnets Fe and FeSn, at 1.7 and 2.6 times the measured."}, "notes": ["BoltzTraP2 interpolated the bands from 1574 irreducible k-points. The sums over the Fermi surface are at 300 K, without spin–orbit coupling. The plasma frequency is Drude's, unscreened. All electrons are taken to have one mean free path λ, which isn't calculated. Correlations that make electrons heavier are left out.", "These are the figures of the magnetic order that is given, and can change much with that order.", "The remaining notes are on the crystal's structure and ground state.", "Without a U, r²SCAN+rVV10 can turn an insulating sulfide or selenide with moments into a metal, as r²SCAN did GaV₄S₈ in our tests, though most such metals had no gap in HSE06 either.", "r²SCAN+rVV10 can give a metal moments that are too large, or that the real one lacks, and can choose the wrong order."], "values": {"plasma_frequency_eV": 1.76, "rms_fermi_velocity_1e5_m_per_s": 2.23, "resistivity_times_mean_free_path_1e-16_ohm_m2": 39.8, "lowest_plasma_frequency_eV": 0.91, "highest_plasma_frequency_eV": 2.34, "resistivity_times_mean_free_path_along_best_axis_1e-16_ohm_m2": 24.2, "resistivity_times_mean_free_path_along_worst_axis_1e-16_ohm_m2": 121}, "structure": {"cell": {"a": 13.372, "b": 3.604, "c": 6.596, "beta": 118.59}, "sites": [["Sn", "2a", 0, 0, 0], ["V", "2d", 0, 0.5, 0.5], ["Se", "4i", 0.1256, 0, 0.7763], ["Se", "4i", 0.3692, 0, 0.6818]], "relaxed_in": "r²SCAN+rVV10", "starting_structure": "a calculated one from the Alexandria database"}, "ground_state": {"method": "r²SCAN+rVV10", "program": "dft", "energy_above_hull_meV_per_atom": 77, "magnetic_order": "antiferromagnetic"}, "notes_on_the_results": {"notes": ["The plasma frequency is 2.34 eV along b, 1.72 along a and 0.91 normal to the ab plane, with a root mean square of 1.76. On their own k-mesh, these sums have 0.56 states per eV and atom at the Fermi level.", "The resistivity times λ is 24.2 × 10⁻¹⁶ Ω m² along b, 39.0 at 2° from a and 121 at 2° from the normal to the ab plane, with a harmonic mean of 39.8."]}, "run_times": {"this_property": ["r²SCAN+rVV10 single point with band energies, 9 runs (12 atoms, 384 k-points, spin-polarised): from 42 s (bands at 88 k-points) to 89 s (bands at 524 k-points) on 16 vCPUs (AMD EPYC), summing to 9.8 min.", "BoltzTraP2, band interpolation and Boltzmann transport, 4 runs (12 atoms, 16 bands): from 4 s (88 irreducible k-points) to 12 s (1,574 irreducible k-points) on 4 vCPUs (Intel Xeon), summing to 28 s.", "Together these used 2.7 vCPU-hours."]}}